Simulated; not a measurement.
{"formula": "La5Sc4In4", "space_group": "I4/m", "property": "plasma frequency and Fermi velocity", "method": {"name": "r²SCAN", "program": "The DFT code and BoltzTraP2 26.3.1", "known_error": "In our tests on 28 metals, its plasma frequencies missed the measured ones by 13% in the median and were mostly too high, most of all in the magnets Fe and FeSn, at 1.7 and 2.6 times the measured."}, "notes": ["BoltzTraP2 interpolated the bands from 527 irreducible k-points. The sums over the Fermi surface are at 300 K, without spin–orbit coupling. The plasma frequency is Drude's, unscreened. All electrons are taken to have one mean free path λ, which isn't calculated. Correlations that make electrons heavier are left out.", "These are the figures of the magnetic order that is given, and can change much with that order.", "The remaining notes are on the crystal's structure and ground state.", "r²SCAN can give a metal moments that are too large, or that the real one lacks, and can choose the wrong order."], "structure": {"cell": {"a": 13.035, "c": 4.739}, "sites": [["La", "2a", 0, 0, 0], ["La", "8h", 0.2948, 0.3664, 0], ["Sc", "8h", 0.1019, 0.5751, 0], ["In", "8h", 0.0568, 0.2555, 0]], "relaxed_in": "r²SCAN", "starting_structure": "a calculated one from the Alexandria database"}, "values": {"plasma_frequency_eV": 1.59, "rms_fermi_velocity_1e5_m_per_s": 2.18, "resistivity_times_mean_free_path_1e-16_ohm_m2": 45.1, "lowest_plasma_frequency_eV": 1.25, "highest_plasma_frequency_eV": 2.11, "resistivity_times_mean_free_path_along_best_axis_1e-16_ohm_m2": 25.2, "resistivity_times_mean_free_path_along_worst_axis_1e-16_ohm_m2": 74.4, "spin_polarisation_of_current_percent": 65}, "ground_state": {"method": "r²SCAN", "program": "dft", "energy_above_hull_meV_per_atom": 40, "magnetic_order": "ferromagnetic"}, "notes_on_the_results": {"notes": ["The plasma frequency is 1.25 eV in the ab plane and 2.11 along c, with a root mean square of 1.59.", "The resistivity times λ is 74.4 × 10⁻¹⁶ Ω m² in the ab plane and 25.2 along c, with a harmonic mean of 45.1.", "The mean plasma frequency is 1.44 eV for the majority spin and 0.66 eV for the minority spin, which add in squares. In these sums the two spins have 0.53 and 0.10 states per eV and atom, with root-mean-square velocities of 2.16 and 2.34 × 10⁵ m/s. With one relaxation time, the current's spin polarisation is 65%, in favour of the majority spin."]}, "run_times": {"this_property": ["r²SCAN single point with band energies, 7 runs (13 atoms, 324 k-points, spin-polarised): from 85 s (bands at 31 k-points) to 2.7 min (bands at 320 k-points) on 16 vCPUs (AMD EPYC), summing to 14 min.", "BoltzTraP2, band interpolation and Boltzmann transport, 4 runs (13 atoms, 19 bands): from 3 s (31 irreducible k-points) to 5 s (527 irreducible k-points) on 4 vCPUs (AMD EPYC), summing to 14 s.", "Together these used 3.8 vCPU-hours."]}}